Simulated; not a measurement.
{"material": "amorphous Al₄₅Si₃₀Y₂₅ oxynitride with 12% N", "nominal_atomic_percent": {"Al": 17.6, "N": 7.31, "O": 53.58, "Si": 11.73, "Y": 9.78}, "how_its_cells_were_made": "The learned potential PET-MAD-S 1.6 cooled 6 melts of about 100 atoms (starting temperature 3700 to 4500 K) at 81 to 99 K/ps, with its pressure corrected to DFT's, to 45% of their starting temperature, and then to 300 K in a few ps. VASP, in r²SCAN+rVV10 without spin, then relaxed each glass's atoms and volume at 0 K. Springs kept the hot anions from pairing. So fast a quench leaves more disorder than a real glass has, and the composition may really crystallise or unmix.", "cell": "Number 4 of 6. One cell's values scatter about the glass's.", "atoms_in_the_cell": {"Al": 17, "N": 7, "O": 54, "Si": 12, "Y": 10}, "structure": {"method": "A learned potential's quench, last relaxed in r²SCAN+rVV10 by our DFT code.", "cubic_cell_side_angstrom": 10.576, "positions_angstrom": {"Al": [[8.28, 9.99, 4.81], [1.59, 5.99, 3.87], [5.74, 9.12, 4.65], [4.22, 8.4, 10.09], [10.1, 3.7, 2.58], [1.25, 2.01, 10.05], [2.59, 4.98, 6.19], [6.02, 4.28, 2.49], [4.11, 2.25, 8.63], [0.06, 0.89, 4.75], [10.34, 4.6, 9.29], [8.77, 2.2, 10.2], [8.01, 1.67, 2.08], [5.3, 0.66, 6.33], [8.23, 5.02, 6.73], [4.98, 6.39, 4.6], [2.16, 1.77, 6.84]], "N": [[10.31, 2.45, 3.91], [6.65, 2.58, 2.88], [1.06, 5.78, 5.58], [2.26, 2.39, 0.97], [2.2, 9.1, 3.68], [7.02, 5.95, 7.68], [1.84, 0.84, 5.13]], "O": [[3.59, 8.74, 1.34], [7.44, 8.56, 4.08], [7.47, 6.79, 10.26], [3.96, 1.55, 2.97], [5.7, 9.38, 0.16], [4.71, 7.91, 3.62], [3.81, 4.59, 10.15], [9.09, 5.13, 2.31], [2.18, 9.0, 6.44], [0.53, 7.13, 8.01], [7.09, 8.62, 7.9], [4.28, 10.03, 5.3], [8.24, 7.32, 1.93], [3.29, 9.83, 9.58], [6.2, 5.53, 3.74], [4.6, 2.15, 10.39], [9.77, 9.46, 7.93], [0.51, 8.28, 10.42], [8.77, 1.15, 8.66], [0.0, 9.61, 2.01], [6.22, 1.22, 7.92], [2.6, 6.71, 2.54], [0.22, 7.27, 3.28], [5.74, 10.42, 3.09], [3.84, 1.17, 7.23], [7.63, 0.97, 0.53], [7.46, 3.26, 9.5], [2.42, 3.28, 5.93], [2.91, 7.03, 10.07], [10.34, 2.92, 9.64], [5.63, 1.89, 5.09], [9.27, 2.66, 1.34], [6.88, 4.93, 1.1], [8.47, 4.64, 5.04], [7.71, 3.25, 6.94], [2.35, 2.45, 8.69], [5.03, 7.35, 8.77], [3.47, 5.54, 4.75], [5.29, 3.51, 8.14], [9.58, 5.66, 10.5], [0.51, 0.34, 10.32], [3.12, 5.48, 7.75], [8.29, 0.45, 3.34], [9.17, 6.91, 6.22], [9.21, 0.74, 6.0], [6.73, 10.23, 5.73], [10.17, 9.63, 4.51], [1.36, 5.08, 9.79], [4.35, 3.99, 1.97], [9.84, 5.0, 7.65], [0.72, 0.91, 7.59], [8.8, 9.34, 10.57], [5.54, 7.51, 5.94], [1.09, 4.64, 2.76]], "Si": [[5.48, 1.46, 3.51], [2.82, 5.6, 9.29], [0.03, 6.31, 6.72], [9.76, 0.45, 7.58], [3.31, 8.14, 2.78], [10.36, 9.61, 0.39], [3.65, 3.3, 0.68], [0.51, 8.88, 3.38], [6.13, 7.36, 7.51], [6.74, 2.77, 8.11], [2.62, 9.91, 5.2], [8.22, 5.96, 0.99]], "Y": [[7.29, 9.26, 1.81], [8.51, 6.52, 3.99], [8.04, 2.58, 4.88], [7.1, 10.27, 9.3], [0.99, 6.47, 0.95], [1.5, 9.14, 8.41], [8.89, 7.51, 8.73], [6.04, 5.26, 9.59], [3.8, 0.35, 0.98], [2.2, 2.73, 3.68]]}}, "density": {"method": "The volume that VASP's r²SCAN+rVV10 gave after the learned potential's quench.", "known_error": "It was 4% from the measured density (root mean square) in 45 oxide glasses and dense films.", "g_per_cm3": 3.72}, "thermal_conductivity": {"method": "Calculated by the harmonic theory of Allen and Feldman, in r²SCAN+rVV10 without spin, by our plane-wave PAW DFT code. That relaxed the cell's atoms again at its volume, to 0.003 eV/Å, and found its force constants by perturbation theory, at 500 eV and Γ. They were interpolated to 4×4×4 wavevectors, with the long-ranged forces of the Born charges. A mode's diffusivity sums its couplings to the others by the heat flux, and we gave that sum's delta function a Gaussian's standard deviation of 1.4 meV, which is four spacings of the lower half of the modes. The modes have Bose–Einstein statistics, and the structure is frozen at every temperature. Anharmonicity, the long free paths of sound waves, any electrons' heat and a film's interfaces are left out.", "known_error": "It usually reads low, and it failed its check on films. For about 55 bulk oxide glasses at room temperature, it gave a median 0.8 of the measured value, and 0.65 to 1.1 for eight in ten. About a quarter of those were measured as diffusivities, which we multiplied by our own heat capacities. For 19 oxide and nitride films the median was 0.8 too, but that range was 0.5 to 1.6, and it predicted the changes between one laboratory's films no better than assuming none. In–Zn and In–Ga–Zn oxides read 0.45 to 0.75, and no oxide of Hf or Zr could be checked. Other temperatures are nearly unchecked, and the cold values can be much lower still, as Si₃N₄'s was at 100 K.", "at_300_k_w_per_m_k": 1.07, "along_x_y_and_z_at_300_k_w_per_m_k": [1.09, 0.986, 1.12], "by_temperature_w_per_m_k": {"100 K": 0.468, "150 K": 0.693, "200 K": 0.859, "250 K": 0.979, "300 K": 1.07, "400 K": 1.18, "500 K": 1.24, "600 K": 1.29}}, "dielectric_response": {"method": "Perturbation theory in r²SCAN+rVV10 by our DFT code, on a shifted 2×2×2 mesh, with the ions' part from the harmonic modes at Γ. One soft mode can dominate that part in a cell.", "known_error": "These weren't themselves checked against measurements. In 356 oxide cells both constants were a median 2% above those of a method in VASP, whose static constant erred by about 25% against measured oxides. That one was 1.6 to 1.8 times too high for five of nine films with much La or Zr, and only 0.4 to 0.6 of the four highest measured constants, those of Nb₂O₅, SrTa₂O₆, LaLuO₃ and a bismuth borate.", "electronic_dielectric_constant": 3.22, "static_dielectric_constant": 11.9, "mean_born_charges_e": {"Al": 2.79, "N": -2.24, "O": -1.98, "Si": 3.21, "Y": 3.67}}, "run_times": ["r²SCAN+rVV10 relaxation, perturbation theory with a field and Allen–Feldman sums in our DFT code (100 atoms): 467 s on 16 vCPUs (AMD EPYC)."]}